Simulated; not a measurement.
{"formula": "Sc12C5S", "space_group": "C2/m", "property": "electric field gradients and quadrupole couplings", "method": {"name": "r²SCAN", "program": "dft", "known_error": "These runs use the DFT code's usual PAW data, as the ground state did."}, "notes": ["The gradients are for atoms at rest. Vzz is the tensor's principal value of largest size. A coupling is the size of eQVzz/h, for the isotope's tabulated quadrupole moment Q (Stone, IAEA, INDC(NDS)-0833, 2021). A site's number counts its element's sites in the structure's order.", "The gradients are those of the magnetic state, whose order, uneven filling of the orbitals or slight distortion can give a site a gradient or an asymmetry that the structure's symmetry forbids. Where it makes a site's atoms differ, the largest is given. An NQR line leaves out the hyperfine field of that order, which would split it."], "caution": "The crystal's structure or ground state is in some doubt; see the notes after the results.", "values": {"sites": {"Sc1": {"Vzz_1e21_V_per_m2": 3.05, "asymmetry": 0.63, "Vzz_axis": "at 81° to its shortest bond (to C)", "isotope": "45Sc", "quadrupole_coupling_size_MHz": 16.2, "highest_NQR_line_MHz": 3.33}, "Sc2": {"Vzz_1e21_V_per_m2": 0.44, "asymmetry": 0.47, "Vzz_axis": "towards a neighbouring C", "isotope": "45Sc", "quadrupole_coupling_size_MHz": 2.37, "highest_NQR_line_MHz": 0.495}, "Sc3": {"Vzz_1e21_V_per_m2": 3.04, "asymmetry": 0.63, "Vzz_axis": "at 81° to its shortest bond (to C)", "isotope": "45Sc", "quadrupole_coupling_size_MHz": 16.2, "highest_NQR_line_MHz": 3.32}, "Sc4": {"Vzz_1e21_V_per_m2": 0.46, "asymmetry": 0.65, "Vzz_axis": "towards a neighbouring C", "isotope": "45Sc", "quadrupole_coupling_size_MHz": 2.45, "highest_NQR_line_MHz": 0.502}, "C1": {"Vzz_1e21_V_per_m2": 0.87, "asymmetry": 0.05}, "C2": {"Vzz_1e21_V_per_m2": 0.87, "asymmetry": 0.02}, "C3": {"Vzz_1e21_V_per_m2": 0.1, "asymmetry": 0.0}, "S": {"Vzz_1e21_V_per_m2": 1.52, "asymmetry": 0.0, "isotope": "33S", "quadrupole_coupling_size_MHz": 2.56, "highest_NQR_line_MHz": 1.28}}}, "structure": {"cell": {"a": 5.848, "b": 10.13, "c": 11.281, "beta": 99.97}, "sites": [["Sc", "4i", 0.0962, 0, 0.3808], ["Sc", "4i", 0.2957, 0, 0.8909], ["Sc", "8j", 0.1422, 0.318, 0.3808], ["Sc", "8j", 0.2026, 0.1673, 0.1094], ["C", "2a", 0, 0, 0], ["C", "4g", 0, 0.3335, 0], ["C", "4h", 0, 0.1667, 0.5], ["S", "2d", 0, 0.5, 0.5]], "relaxed_in": "r²SCAN", "starting_structure": "a calculated one from the Alexandria database"}, "ground_state": {"method": "r²SCAN", "program": "dft", "energy_above_hull_meV_per_atom": 29, "magnetic_order": "ferrimagnetic", "kind_of_order_is_decided_in_this_method": false}, "notes_on_the_results": {"notes": ["At C1, C2, C3 and S, a coarser mesh of k-points may change the gradient by up to a quarter, or by 0.04 × 10²¹ V/m² where it is small.", "The remaining notes are on the crystal's structure and ground state.", "The magnetic order is undecided, since a rougher run with opposed spins, which are slight within the atomic spheres, ended near or below parallel spins and wasn't followed up. DFT often gives a metal weak moments that the real one lacks, so this one's may not be real."]}, "run_times": {"this_property": ["r²SCAN single point with electric field gradients (18 atoms, 720 k-points, spin-polarised): 2.3 min on 16 vCPUs (Intel Xeon).", "r²SCAN single point with electric field gradients on a coarser k-mesh as a check (18 atoms, 300 k-points, spin-polarised): 2.6 min on 16 vCPUs (Intel Xeon).", "Together these used 78 vCPU-minutes."]}}